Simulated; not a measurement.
{"formula": "SrAgIn6", "space_group": "P4/mmm", "property": "optical response and colour of a metal", "method": {"name": "r²SCAN", "program": "dft", "known_error": "In our tests on 21 metals, its reflectance near 633 nm missed the measured one by 4 percentage points in the median, but by 19 to 28 in copper, TiN and AuAl₂, and in an earlier test by 38 in VN."}, "notes": ["The spectrum is that of independent particles, without local fields or spin–orbit coupling. The free electrons' damping isn't calculated, but taken as 0.1 eV. The transitions between bands are smeared by 0.1 eV, and their lifetimes, which would smooth peaks and dips, are left out.", "A reflectance is a flat surface's at normal incidence, and the colour is that of its mirror reflection in daylight. They and ε are means over polarisations. The film is free-standing and has that mean ε, and the sunlight is AM1.5G. The sphere is far smaller than the wavelength, and a value for a range is a mean over photon energy. The dip is the lowest clear local minimum from 390 to 750 nm, and its place is only rough.", "The lowest plasmon is taken as the first energy at which ε₁ rises through zero with an ε₂ under 2, or under 5 if that zero is sharp. The strongest peak of energy loss can lie far higher. Over 8 eV ε₁ often grazes zero, so the plasmon can be many eV wide, and another zero could have counted. Its energy hasn't been tested against measurement."], "structure": {"cell": {"a": 4.931, "c": 8.945}, "sites": [["Sr", "1a", 0, 0, 0], ["Ag", "1b", 0, 0, 0.5], ["In", "2h", 0.5, 0.5, 0.1541], ["In", "4i", 0, 0.5, 0.3312]], "relaxed_in": "r²SCAN", "starting_structure": "a calculated one from the Alexandria database"}, "values": {"unscreened_plasma_energy_of_free_electrons_eV": 4.87, "least_unscreened_plasma_energy_over_polarisations_eV": 3.77, "polarisation_of_plasmon_and_onset": "across c", "lowest_plasmon_eV": 10.82, "interband_onset_eV": null, "reflectance_percent": {"450 nm": 69, "550 nm": 64, "633 nm": 65, "650 nm": 65}, "permittivity_at_633_nm": {"ε1": -6.7, "ε2": 24}, "dip_in_reflectance": {"wavelength_nm": 560, "reflectance_percent": 64}, "interband_ε2": {"0.5 eV": 83, "0.75 eV": 43, "1 eV": 40, "1.25 eV": 31, "1.5 eV": 31, "2 eV": 23, "3 eV": 13, "5 eV": 2.5}, "plasmonic_quality_−ε1/ε2_at_633_nm": 0.28, "colour_CIELAB": {"L*": 84, "a*": 1, "b*": -3, "C*": 3}, "sunlight_absorbed_by_an_opaque_piece_percent": 31, "daylight_through_a_10_nm_film_percent": 18, "width_of_hyperbolic_range_eV": 0.0, "absorption_of_a_small_sphere_in_water_um2_per_um3": {"400 to 700 nm": 12, "700 to 1350 nm": 3.9}, "mean_interband_ε2_from_800_to_2500_nm": 41}, "ground_state": {"method": "r²SCAN", "program": "dft", "energy_above_hull_meV_per_atom": 2, "magnetic_order": "none"}, "notes_on_the_results": {"notes": ["The free electrons' plasma energy is 4.87 eV (5.3 across c and 3.8 along c). The plasmon is given for light polarised across c, where the crystal conducts best. With the transitions between bands, the lowest plasmon lies at 10.82 eV, where that polarisation's ε₁ rises through zero and ε₂, with the free electrons' part, is 0.33.", "For light polarised across c, the ε₂ of the transitions between bands is already over 1 at 0.3 eV, the lowest energy that is looked at, so no onset is given. A clear window, in which it stays under 1 just above the plasmon, is looked for only where the plasmon lies under 5 eV.", "At 633 nm, by axis, ε is −13 + 20i across c and 6.3 + 31i along c. Depending on the polarisation, it reflects 69% across c and 58% along c, a contrast of 11 points.", "The absorption of a small sphere of it in water has no strong, clear peak between 0.5 and 5 eV, but rises to 154 μm² per μm³ by 5 eV. The sphere's plasmon needs ε₁ near −3.5 and a small ε₂.", "From 1.28 eV to 2.22 eV, ε₁ is negative for one polarisation and positive for another, and that is the widest of several such stretches. But to count as hyperbolic it has to be larger in size than ε₂ in both, and no such range is 0.05 eV wide. Within that stretch it comes nearest at 1.80 eV, where ε is −15 + 21i across c and 9.1 + 27i along c."]}, "run_times": {"this_property": ["r²SCAN single point with independent-particle optics (8 atoms, 294 k-points, 147-point k-mesh for the optics, 119 bands, k·p interpolation between the k-points): 68 s on 4 vCPUs (AMD EPYC)."]}}